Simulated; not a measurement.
{"formula": "Ga4AsP3", "space_group": "P-43m", "property": "surface energy and band edges", "of": {"face": "(1 0 0)", "termination": "half a plane of AsP, with 2 Ga at 1.40 Å beneath it as cut"}, "method": {"name": "r²SCAN on a slab, with HSE06 for the band edges that are marked so", "program": "dft", "known_error": "In our tests on ten faces, ionisation energies were on average 0.4 eV off in HSE06 and 0.8 in r²SCAN, and up to 1.1 and 1.7 too low (MgO), and seven faces' affinities 0.3 and 0.4 eV off on average, and up to 0.9 and 1.2; the surface energy is untested."}, "notes": ["The band edges are the crystal's own, and leave out the face's states in the gap.", "The cut leaves half of one plane on each side, and a face that ends in a whole plane can have very different values.", "The cut breaks 6.6 Ga–As (2.42 Å) and 6.6 Ga–P (2.37 Å) bonds per nm², for the two new faces together.", "The slab is bare and stoichiometric. A learned potential (PET-OMat) chose its cut and starting positions, from which r²SCAN relaxed it, with its middle held. A reconstruction may have been missed.", "The remaining notes are on the crystal's structure and ground state.", "The gap in r²SCAN is typically 20 to 30% too narrow, by our tests."], "caution": "Some of these results are doubtful; see the notes after them.", "values": {"surface_energy_J_per_m2": 1.16, "ionisation_energy_eV": 5.47, "electron_affinity_eV": 3.9, "ionisation_energy_hse06_eV": 5.69, "electron_affinity_hse06_eV": 3.75, "gap_at_face_eV": 1.32, "empty_surface_states_below_conduction_bottom_eV": 0.25, "tensile_surface_stress_averaged_over_directions_N_per_m": 1.5, "outer_atoms_move_out_from_slab_middle_A": {"As": 0.11, "P": -0.02}}, "structure": {"cell": {"a": 5.505}, "sites": [["Ga", "4e", 0.2542, 0.2542, 0.2542], ["As", "1a", 0, 0, 0], ["P", "3c", 0, 0.5, 0.5]], "relaxed_in": "r²SCAN", "starting_structure": "an ordered model of a disordered alloy, made by putting other elements into a structure from the Materials Project or the Crystallography Open Database and relaxing it with the learned potential PET-OMat", "slab": {"atoms": 64, "thickness_A": 22.0, "surface_cell": {"a": 5.5, "b": 11.01, "gamma": 90.0}}}, "ground_state": {"method": "r²SCAN", "program": "dft", "energy_above_hull_meV_per_atom": 6, "magnetic_order": "none"}, "notes_on_the_results": {"notes": ["Relaxing forms new As–P bonds of 2.40 Å.", "It moves Ga atoms by up to 1.1 Å, so the values are of a face that has rearranged, and may no longer end as it was cut.", "Another cut of this face gives 1.17 J/m², as the mean of its two sides."]}, "run_times": {"this_property": ["The learned potential PET-OMat, first guess at the structure, which DFT may not use (8 atoms): 9 s on 4 vCPUs (AMD EPYC).", "The learned potential PET-OMat, screening and relaxations of candidate slabs, 4 runs (at most 128 atoms): from 33 s (1 face) to 2.6 min (9 faces) on 16 vCPUs, summing to 5.2 min.", "r²SCAN single point, 15 runs (cell with vacuum): from 13 s (32 atoms, 16 k-points) to 4.2 min (64 atoms, 42 k-points) on 16 vCPUs (AMD EPYC), summing to 14 min.", "r²SCAN single point, 13 runs: from 10 s (8 atoms, 80 k-points) to 2.3 min (8 atoms, 1,218 k-points) on 4 vCPUs (AMD EPYC), summing to 7.1 min.", "r²SCAN relaxation in a fixed cell, 6 runs (cell with vacuum): from 13 s (24 atoms, 9 k-points, 4 steps) to 56 s (64 atoms, 6 k-points, 6 steps) on 16 vCPUs (AMD EPYC), summing to 3.0 min.", "r²SCAN single point with band energies, 3 runs (cell with vacuum): from 32 s (32 atoms, 16 k-points, bands at 24 k-points) to 1.8 min (64 atoms, 8 k-points, bands at 18 k-points) on 16 vCPUs (AMD EPYC), summing to 3.1 min.", "r²SCAN single point with band energies (8 atoms, 54 k-points, bands at 1 k-point): 7 s on 4 vCPUs (AMD EPYC).", "HSE06 single point with band energies (8 atoms, 54 k-points, bands at 1 k-point): 17 s on 16 vCPUs (AMD EPYC).", "HSE06 single point, 3 runs (cell with vacuum): from 3.5 min (24 atoms, 6 k-points) to 19 min (48 atoms, 6 k-points) on 16 vCPUs (AMD EPYC), summing to 26 min.", "Together these used 14 vCPU-hours.", "These runs were for 7 cuts of its faces together."]}}